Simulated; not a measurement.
{"formula": "BaCaMgAsP", "space_group": "Cmc2_1", "property": "self-trapping of a carrier as a small polaron", "of": {"carrier": "hole"}, "method": {"name": "r²SCAN+rVV10 supercell at one k-point, searched from several distortions in PBEsol, with the carrier's self-interaction avoided by taking its energy from an orbital of the distorted, neutral cell and its forces from a run with a twentieth of it", "program": "VASP 6.6.1, with our DFT code for the permittivities", "known_error": "In 34 cases in oxides and halides, of which only three were free holes, it agreed with measurement on whether a carrier traps itself."}, "notes": ["A starting distortion around a single atom was calculated for As and P, and for no other element.", "Only a few of the crystal's bonds and sites were distorted, so a trap elsewhere isn't ruled out."], "caution": "The crystal's structure or ground state is in some doubt; see the notes after the results.", "structure": {"cell": {"a": 4.394, "b": 17.381, "c": 7.118}, "sites": [["Ba", "4a", 0, 0.2018, 0], ["Ca", "4a", 0, 0.0287, 0.309], ["Mg", "4a", 0, 0.4066, 0.1412], ["As", "4a", 0, 0.4443, 0.5171], ["P", "4a", 0, 0.1613, 0.5511]], "relaxed_in": "r²SCAN+rVV10", "starting_structure": "a calculated one from the Open Quantum Materials Database"}, "values": {"trapping_energy_eV": 0.0}, "ground_state": {"method": "r²SCAN+rVV10", "program": "our DFT code", "energy_above_hull_meV_per_atom": 4, "magnetic_order": "none"}, "notes_on_the_results": {"notes": ["The supercell has 50 atoms, and its images lie 11.3 Å apart. In that cell, at one mean-value k-point, away from Γ, VASP relaxed two starting distortions with PBEsol, in which none bound the hole, and then the likeliest of them with r²SCAN+rVV10. In r²SCAN+rVV10, at that k-point, the undistorted cell's highest filled orbital is 62% on As, 25% on P and 6% on Ca, counting only what lies within spheres about the atoms.", "No self-trapped hole was found. From the likeliest starting structure it spread too far to count as localised in both functionals, even when the forces that it exerts on the atoms were artificially increased. So the trapping energy is given as 0. A large polaron, wider than the cell, isn't ruled out.", "The remaining notes are on the crystal's structure and ground state.", "At its size, the gap in r²SCAN+rVV10 is typically 20 to 40% too narrow, by our tests, and can be under half the real one."]}, "run_times": {"this_property": ["Our DFT code, r²SCAN single point, 2 runs (10 atoms): 15 s (40 k-points) and 27 s (162 k-points) on 4 vCPUs (AMD EPYC).", "Our DFT code, r²SCAN single point with band energies, 2 runs (10 atoms, 40 k-points): 12 s (bands at 8 k-points) and 29 s (bands at 63 k-points) on 4 vCPUs (AMD EPYC).", "Our DFT code, r²SCAN DFPT Γ-point phonons, permittivity and Born charges with their ground state (10 atoms, 120 k-points, further k-points of its own for the field's response): 2.9 min on 16 vCPUs (Intel Xeon).", "pydefect, finite-size charge corrections: 2 s on 4 vCPUs (AMD EPYC)."]}}